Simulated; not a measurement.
{"formula": "Sr2SnIrO6", "space_group": "P2_1/c", "property": "phonon spectrum", "method": {"name": "harmonic phonons by finite displacements in r²SCAN", "program": "The DFT code for the forces and phonopy 4.13 for the interpolation, with our own scripts for the force constants and sums", "known_error": "In our tests of r²SCAN on magnetic insulators, mostly with a U, the highest optical frequency at Γ, without any longitudinal shift, was typically 1% from the measured one and at worst 35% (17 crystals), and the entropy, which lacks the spins' part, up to 22% too low (4)."}, "notes": ["The force constants are from frozen waves at 8 distinct wavevectors, on a superlattice that is at least 11 Å across.", "The LO–TO splitting is from Born charges and ε∞ found by perturbation theory with PBEsol+U, on the crystal as relaxed in PBEsol+U, with a U of 2.5 eV on Ir, so the longitudinal modes and the highest frequency are less sure than the rest.", "The sums over the modes are given whether or not the crystal survives to each temperature, and leave out anharmonicity, thermal expansion and the spins' part.", "An instability between the calculated wavevectors could be missed, as could a weak one to a uniform strain.", "The Debye temperature is that of a Debye spectrum with the same mean frequency, and can lie far from the usual one, which rests on the sound waves.", "The dispersion's lines are in the reciprocal axes of the conventional cell, and run from Γ up to the wave that doubles the primitive cell. A point with * is interpolated, which is least sure for the lowest branches, and can make a real mode imaginary. At ζ = 0 the longitudinal modes have their shift for that direction.", "Wavevectors q are in the reciprocal axes of the conventional cell.", "The values leave out spin–orbit coupling.", "The remaining notes are on the crystal's structure and ground state.", "The ground state's band edges weren't searched for again with spin–orbit coupling, so its gap with that may be too wide. The ground state's two gaps alone don't show whether spin–orbit coupling has inverted the bands.", "With spin–orbit coupling a gap in r²SCAN is usually too narrow, unless the bands are inverted, so it needn't be nearer the real one than the gap without.", "The magnetic orders were compared without spin–orbit coupling, which is strong on Ir, and can change which is lowest.", "r²SCAN can choose the wrong magnetic order, or give one to a crystal that really has none."], "caution": "The crystal's structure or ground state is in some doubt; see the notes after the results.", "structure": {"cell": {"a": 5.648, "b": 5.691, "c": 9.754, "beta": 125.1}, "sites": [["Sr", "4e", 0.2568, 0.0312, 0.7506], ["Sn", "2a", 0, 0, 0], ["Ir", "2d", 0.5, 0, 0.5], ["O", "4e", 0.1877, 0.016, 0.2542], ["O", "4e", 0.2493, 0.7089, 0.033], ["O", "4e", 0.3231, 0.2111, 0.036]], "relaxed_in": "r²SCAN", "starting_structure": "a calculated one from the Alexandria database"}, "values": {"has_imaginary_modes": false, "highest_frequency_cm-1": 738, "optical_frequencies_at_gamma_cm-1": [99, 103, 111, 114, 116, 116, 126, 126, 141, 143, 146, 147, 148, 152, 153, 156, 167, 177, 204, 226, 231, 238, 241, 241, 247, 248, 252, 255, 266, 268, 282, 292, 306, 320, 321, 366, 367, 369, 372, 378, 383, 387, 391, 406, 423, 571, 574, 577, 579, 593, 596, 601, 608, 610, 610, 709, 738], "frequencies_at_zone_boundary_cm-1": {"q = (0, 0, 1/2)": [61, 61, 65, 65, 114, 114, 117, 117, 121, 121, 134, 134, 137, 137, 151, 151, 166, 166, 176, 176, 187, 187, 203, 203, 234, 234, 247, 247, 252, 252, 257, 257, 286, 286, 304, 304, 320, 320, 360, 360, 376, 376, 389, 389, 397, 397, 408, 408, 565, 565, 577, 577, 592, 592, 608, 608, 653, 653, 721, 721], "q = (1/2, 0, 0)": [72, 83, 87, 96, 98, 101, 106, 115, 115, 119, 126, 126, 152, 164, 168, 172, 178, 178, 180, 180, 182, 184, 200, 204, 206, 220, 223, 240, 241, 245, 254, 266, 278, 287, 314, 317, 317, 320, 346, 352, 362, 364, 390, 392, 408, 423, 426, 429, 522, 523, 533, 535, 610, 613, 624, 653, 658, 690, 713, 713], "q = (1/2, 1/2, 1/2)": [76, 76, 96, 96, 106, 106, 114, 114, 119, 119, 123, 123, 133, 133, 134, 134, 149, 149, 172, 172, 201, 201, 216, 216, 225, 225, 241, 241, 267, 267, 276, 276, 294, 294, 319, 319, 320, 320, 336, 336, 372, 372, 387, 387, 417, 417, 424, 424, 568, 568, 575, 575, 595, 595, 605, 605, 618, 618, 717, 717], "q = (1/2, 0, 1/2)": [79, 79, 84, 84, 103, 103, 110, 110, 121, 121, 133, 133, 143, 143, 162, 162, 169, 169, 177, 177, 181, 181, 212, 212, 215, 215, 238, 238, 248, 248, 254, 254, 298, 298, 310, 310, 318, 318, 348, 348, 367, 367, 383, 383, 421, 421, 424, 424, 526, 526, 566, 566, 595, 595, 628, 628, 662, 662, 718, 718], "q = (0, 1/2, 1/2)": [80, 80, 89, 89, 98, 98, 102, 102, 116, 116, 128, 128, 163, 163, 173, 173, 177, 177, 181, 181, 190, 190, 203, 203, 219, 219, 241, 241, 242, 242, 268, 268, 284, 284, 324, 324, 329, 329, 356, 356, 366, 366, 391, 391, 395, 395, 416, 416, 523, 523, 532, 532, 613, 613, 639, 639, 667, 667, 712, 712], "q = (0, 1/2, 0)": [82, 82, 88, 88, 97, 97, 105, 105, 120, 120, 134, 134, 139, 139, 162, 162, 168, 168, 182, 182, 194, 194, 213, 213, 224, 224, 232, 232, 253, 253, 264, 264, 289, 289, 306, 306, 341, 341, 365, 365, 376, 376, 378, 378, 388, 388, 420, 420, 526, 526, 562, 562, 594, 594, 628, 628, 660, 660, 716, 716], "q = (1/2, 1/2, 0)": [85, 85, 91, 91, 100, 100, 104, 104, 115, 115, 122, 122, 134, 134, 145, 145, 174, 174, 181, 181, 199, 199, 214, 214, 226, 226, 231, 231, 256, 256, 281, 281, 291, 291, 310, 310, 319, 319, 338, 338, 376, 376, 385, 385, 416, 416, 425, 425, 546, 546, 576, 576, 594, 594, 606, 606, 649, 649, 712, 712]}, "dispersion_cm-1": {"(ζ, 0, 0)": {"ζ = 0": [0, 0, 0, 99, 103, 113, 114, 116, 117, 126, 126, 141, 143, 147, 148, 149, 152, 156, 159, 167, 177, 204, 226, 235, 238, 241, 241, 248, 251, 253, 255, 268, 282, 283, 292, 306, 320, 322, 367, 369, 372, 378, 383, 383, 391, 406, 416, 423, 571, 577, 579, 581, 593, 596, 602, 608, 610, 677, 709, 738], "ζ = 1/4*": [51, 55, 86, 94, 103, 104, 110, 112, 120, 126, 134, 138, 142, 145, 145, 157, 158, 163, 168, 170, 179, 204, 210, 228, 233, 233, 235, 238, 246, 248, 256, 259, 285, 294, 297, 311, 316, 318, 352, 361, 369, 374, 383, 389, 408, 412, 422, 423, 540, 545, 557, 557, 600, 604, 613, 640, 643, 677, 708, 732], "ζ = 1/2": [72, 83, 87, 96, 98, 101, 106, 115, 115, 119, 126, 126, 152, 164, 168, 172, 178, 178, 180, 180, 182, 184, 200, 204, 206, 220, 223, 240, 241, 245, 254, 266, 278, 287, 314, 317, 317, 320, 346, 352, 362, 364, 390, 392, 408, 423, 426, 429, 522, 523, 533, 535, 610, 613, 624, 653, 658, 690, 713, 713]}, "(0, ζ, 0)": {"ζ = 0": [0, 0, 0, 99, 103, 111, 114, 117, 118, 126, 128, 142, 143, 146, 147, 148, 153, 156, 160, 167, 177, 205, 226, 231, 238, 241, 247, 248, 250, 252, 255, 266, 270, 282, 292, 320, 321, 344, 365, 367, 370, 373, 378, 384, 387, 391, 406, 430, 571, 574, 579, 593, 593, 596, 601, 610, 611, 662, 709, 738], "ζ = 1/4*": [45, 47, 76, 97, 100, 103, 108, 113, 116, 129, 131, 138, 140, 142, 144, 147, 162, 165, 169, 179, 180, 202, 220, 230, 233, 234, 237, 245, 250, 251, 260, 262, 275, 291, 296, 316, 324, 354, 363, 364, 372, 374, 375, 382, 387, 391, 412, 427, 541, 553, 568, 569, 593, 599, 618, 622, 641, 662, 708, 731], "ζ = 1/2": [82, 82, 88, 88, 97, 97, 105, 105, 120, 120, 134, 134, 139, 139, 162, 162, 168, 168, 182, 182, 194, 194, 213, 213, 224, 224, 232, 232, 253, 253, 264, 264, 289, 289, 306, 306, 341, 341, 365, 365, 376, 376, 378, 378, 388, 388, 420, 420, 526, 526, 562, 562, 594, 594, 628, 628, 660, 660, 716, 716]}, "(0, 0, ζ)": {"ζ = 0": [0, 0, 0, 99, 103, 111, 114, 116, 117, 126, 126, 141, 143, 147, 148, 152, 153, 156, 156, 167, 177, 204, 226, 232, 238, 241, 245, 248, 250, 255, 255, 268, 282, 292, 292, 306, 320, 322, 366, 367, 369, 378, 383, 387, 391, 402, 406, 423, 571, 575, 577, 579, 593, 596, 608, 610, 610, 673, 709, 738], "ζ = 1/4*": [32, 32, 62, 88, 89, 112, 117, 119, 121, 125, 131, 138, 144, 145, 153, 154, 157, 159, 160, 170, 177, 196, 216, 225, 236, 236, 244, 249, 251, 254, 256, 262, 282, 293, 296, 305, 319, 322, 363, 363, 373, 378, 386, 389, 392, 403, 403, 418, 568, 572, 576, 577, 584, 596, 606, 610, 637, 664, 710, 734], "ζ = 1/2": [61, 61, 65, 65, 114, 114, 117, 117, 121, 121, 134, 134, 137, 137, 151, 151, 166, 166, 176, 176, 187, 187, 203, 203, 234, 234, 247, 247, 252, 252, 257, 257, 286, 286, 304, 304, 320, 320, 360, 360, 376, 376, 389, 389, 397, 397, 408, 408, 565, 565, 577, 577, 592, 592, 608, 608, 653, 653, 721, 721]}}, "density_of_states": {"bin_width_cm-1": 40, "percent_of_modes": [0, 3, 12, 12, 9, 10, 8, 7, 5, 8, 6, 0, 0, 4, 4, 5, 3, 2, 1]}, "mean_frequency_cm-1": 306, "mean_frequency_by_element_cm-1": {"Sr": 138, "Sn": 214, "Ir": 190, "O": 397}, "debye_temperature_of_the_mean_frequency_K": 588, "widest_gap_cm-1": 92, "branch_groups": [{"branches": 48, "range_cm-1": [0, 430], "kinetic_energy_percent": {"O": 51, "Sr": 25, "Sn": 12, "Ir": 12}}, {"branches": 10, "range_cm-1": [522, 690], "kinetic_energy_percent": {"O": 97}}, {"branches": 2, "range_cm-1": [708, 738], "kinetic_energy_percent": {"O": 98}}], "zero_point_energy_meV_per_atom": 57.0, "vibrational_free_energy_meV_per_atom": {"50 K": 57, "100 K": 55, "200 K": 44, "298 K": 24, "600 K": -73, "1000 K": -259}, "vibrational_entropy_J_per_K_mol_atoms": {"50 K": 1.5, "100 K": 6.0, "200 K": 15.2, "298 K": 22.7, "600 K": 38.2, "1000 K": 50.4}, "isochoric_heat_capacity_J_per_K_mol_atoms": {"50 K": 3.7, "100 K": 9.7, "200 K": 16.9, "298 K": 20.3, "600 K": 23.5, "1000 K": 24.4}, "isochoric_specific_heat_at_298_K_J_per_g_K": 0.348, "mean_on_site_force_constant_N_per_m": {"Sr": 117, "Sn": 388, "Ir": 555, "O": 177}, "rms_displacement_along_one_axis_at_298_K_Å": {"Sr": 0.082, "Sn": 0.056, "Ir": 0.051, "O": 0.088}, "rms_displacement_along_one_axis_at_0_K_Å": {"Sr": 0.04, "Sn": 0.029, "Ir": 0.025, "O": 0.059}, "rms_displacement_by_axis_at_298_K_Å": {"Sr": {"a": 0.081, "b": 0.084, "c": 0.081}, "Sn": {"a": 0.056, "b": 0.056, "c": 0.056}, "Ir": {"a": 0.052, "b": 0.051, "c": 0.051}, "O": {"a": 0.085, "b": 0.091, "c": 0.088}}}, "ground_state": {"method": "r²SCAN", "program": "dft", "energy_above_hull_meV_per_atom": 56, "magnetic_order": "antiferromagnetic"}, "notes_on_the_results": {"notes": ["The optical frequencies at Γ are without the shift of the longitudinal modes, which takes none above the highest.", "The zone's boundary is listed only where a wave doubles the cell. The softest mode there has 35% of its kinetic energy on Sr, 30% on Ir, 20% on Sn and 15% on O.", "The forces are those of its calculated antiferromagnetic order at 0 K.", "The remaining notes are on the crystal's structure and ground state.", "Without a U, the gap in r²SCAN of a compound with moments on an open d shell can be several times too narrow."]}, "run_times": {"this_property": ["r²SCAN single point, 145 runs (spin-polarised): from 50 s (40 atoms, 128 k-points) to 10 min (80 atoms, 64 k-points) on 16 vCPUs, summing to 7.2 h.", "PBEsol+U single point, 2 runs (40 atoms, 16 k-points, spin-polarised): 19 to 26 s each on 4 vCPUs.", "PBEsol+U single point, 2 runs (40 atoms, spin-polarised): 22 s (96 k-points) and 23 s (80 k-points) on 16 vCPUs (AMD EPYC).", "PBEsol+U search for the lowest filling of the orbitals (40 atoms, 9 k-points, spin-polarised, light settings): 8.2 min on 4 vCPUs (Intel Xeon).", "PBEsol+U relaxation (40 atoms, 36 k-points, spin-polarised, 7 steps): 23 s on 16 vCPUs (AMD EPYC).", "PBEsol+U single point with band energies, 3 runs (40 atoms, 80 k-points, spin-polarised): from 22 s (bands at 20 k-points) to 68 s (bands at 108 k-points) on 16 vCPUs (AMD EPYC), summing to 2.0 min.", "PBEsol+U DFPT permittivity and Born charges with their ground state (40 atoms, 80 k-points, further k-points of its own for the field's response, spin-polarised): 4.1 min on 16 vCPUs (AMD EPYC).", "phonopy, phonon spectrum and thermal properties from given force constants (20 atoms): 5 s on 4 vCPUs (AMD EPYC).", "phonopy, phonon density of states from given force constants (20 atoms): 3 s on 4 vCPUs (AMD EPYC).", "phonopy, phonon dispersion from given force constants (20 atoms): 2 s on 4 vCPUs (AMD EPYC).", "Together these used 118 vCPU-hours."]}}